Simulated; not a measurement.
{"step": "Al(N(CH3)2)Cl2* → Al(N(CH3)2)Cl* + Cl*", "face": "NiAl(110)", "about": "Part of a network of reactions for the thermal atomic layer deposition of NiAl on itself. The slab was cut from the crystal at rev-vdW-DF2's lattice (a = 2.881 Å), and is 6.2 Å thick, with its lowest 50% of atoms held and Al and Ni outermost. In rev-vdW-DF2 it had the lowest surface energy of 8 endings of 5 low-index faces that aren't polar, each in its smallest cell, at chemical potentials midway between those of the film's equilibria with its two neighbouring solids. In rev-vdW-DF2's tests of this slab with Cl, CO and an adatom, a finer k-mesh than the energies' moved an energy of adsorption by up to 0.02 eV (1.2%), a wider cell (where the site was the same) by 0.01 eV (1.1%), and more held layers by 0.04 eV (2.9%), where the percentages are of those energies' mean size.", "method": "Plane-wave PAW DFT in our DFT code. rev-vdW-DF2 made the structures and vibrations, from starts that learned potentials proposed, and r²SCAN+rVV10, optB88-vdW and RPBE are single points on those structures. optB88-vdW is close kin to rev-vdW-DF2, so their agreement shows little, and RPBE has no dispersion, so it binds large fragments too weakly. A star marks what is adsorbed. Each fragment is alone in its cell on a clean face, where a film that grows is crowded and rough. Energies are electronic, with no zero-point energy unless they say so. The slab is Al32Ni32, with its lowest 32 atoms held, in a cell of 0.94 nm² by 22.5 Å, with a dipole correction. Its k-mesh is 2×2 shifted for structures and 3×3 for energies, which are extrapolated from a Gaussian smearing of 0.2 eV. Each energy had a search for lower electronic states. rev-vdW-DF2's also tested for a magnet, and the other methods have spin only where it found one. Wavenumbers are with the slab held still, so by the reduced mass the stretch of a bond to one of its atoms is too low, by up to about half where that atom is much the lighter. Reactants and products are each at their lowest found, and apart, from runs that aren't among those timed here. Free molecules and solids were relaxed in rev-vdW-DF2 too, in cells and meshes of their own, and each method has one cutoff for them and the slab. Atoms count as bonded within 1.22 times the sum of their covalent radii plus 0.1 Å, and hollows of different stacking aren't told apart.", "search": "The learned potential PET-MAD began 18 scans and 40 guesses with the bonds half made, and refined the lowest, which it also tried at 24 other places. Another learned potential climbed from 32 copies of the lowest tops. DFT tried 2 of the lowest paths, and a lower one may exist. Moves between sites and conformers are taken to be faster than the step. One calculator jumped between all these structures, which is the likely cause of any warning on its trajectory's energy.", "known_errors": ["Against 15 barriers of small molecules on Ru, Rh, Ir and NiAl, derived from measurements (three are those of functionals that match molecular beams, one of them RPBE), the mean absolute error was 0.41 eV (46% of the mean size) in rev-vdW-DF2, 0.50 (55%) in r²SCAN+rVV10, 0.35 (39%) in optB88-vdW and 0.16 (18%) in RPBE. On average rev-vdW-DF2 put the 7 from the gas 0.56 eV (77%) too low, the 5 splittings on the surface 0.29 eV (31%) too low and the 3 recombinations 0.28 eV (22%) too high. In rev-vdW-DF2, 29 differences between them of over 0.2 eV (0.87 on average) were 58% off, and 86% had the right sign. So rev-vdW-DF2 missed our pass mark (0.2 eV and 25%, with differences under 50% off and 85% right in sign). RPBE met it. Trends between faces are barely tested. No measured case had a halogen, a precursor or a large ligand, or was on Mo or a silicide.", "In all 26 whole reactions that were checked against tabulated enthalpies (of metal halides, carbonyls and RuO₄), all four methods put the way from the gaseous precursor to the film too far uphill, by a mean 1.6 to 1.9 eV a molecule (47% to 57% of the mean size). Their spread doesn't show this error, and how it's shared among the steps is unknown.", "A random 162 steps were searched again on PET-MAD alone, about three times as hard and from another seed. In rev-vdW-DF2 its top was over 0.1 eV lower (about 14% of a typical barrier) in 24, and that much higher in 11. Only 10 of the lower ones were converged saddles that lead to the products, and those were at most 0.5 eV lower.", "As a test of the program alone, VASP made r²SCAN+rVV10 single points on the same structures for 1099 steps of smaller fragments without spin. Its barriers differed from our DFT code's by a mean 0.004 eV (0.6% of their mean size), and by at most 0.03."], "outcome": "The top is a saddle that was converged on DFT's forces, with a negative curvature along its mode. DFT relaxations from its two sides gave the structures before and after it. Those could stop at 0.05 eV/Å, so either may be a shelf and no true minimum.", "top_above_the_reactants_eV": {"rev-vdW-DF2": 0.38, "r²SCAN+rVV10": 0.4, "optB88-vdW": 0.4, "RPBE": 0.41, "range": "0.03 eV, 8% of their mean size (0.02 eV without RPBE)"}, "top_above_the_free_molecule_eV": {"rev-vdW-DF2": -1.8, "r²SCAN+rVV10": -1.95, "optB88-vdW": -1.86, "RPBE": -0.5, "range": "1.45 eV, 95% of their mean size (0.15 eV without RPBE)", "signs": "agree"}, "reaction_energy_eV": {"rev-vdW-DF2": 0.31, "r²SCAN+rVV10": 0.19, "optB88-vdW": 0.4, "RPBE": 0.37, "range": "0.21 eV, 66% of their mean size (0.21 eV without RPBE)", "signs": "agree"}, "rates": {"about": "By transition-state theory, at kT/h over the highest in free energy of the top and the two sides, with no tunnelling, diffusion or count of equivalent paths. Where two fragments meet, a constant is per site, and is to be multiplied by both coverages. The adsorbate's atoms vibrate harmonically on a rigid slab, with imaginary modes and those under 50 cm⁻¹ raised to that, which understates the entropy of what is loosely bound.", "°C": [200, 300, 400], "forward": {"rev-vdW-DF2_zero_point_change_to_the_top_eV": -0.02, "rev-vdW-DF2_prefactor_over_the_top_at_300_°C_per_s": "9.2e+12", "log10_rate_constant_per_s": {"rev-vdW-DF2": [9.1, 9.8, 10.3], "r²SCAN+rVV10": [8.9, 9.7, 10.2], "optB88-vdW": [8.9, 9.7, 10.2], "RPBE": [8.8, 9.6, 10.1], "range": [0.3, 0.2, 0.2], "range_without_RPBE": [0.2, 0.1, 0.1]}}, "backward": {"rev-vdW-DF2_zero_point_change_to_the_top_eV": -0.01, "rev-vdW-DF2_prefactor_over_the_top_at_300_°C_per_s": "3.4e+12", "log10_rate_constant_per_s": {"rev-vdW-DF2": [11.8, 11.9, 12.0], "r²SCAN+rVV10": [10.4, 10.8, 11.0], "optB88-vdW": [12.6, 12.6, 12.6], "RPBE": [12.2, 12.3, 12.3], "range": [2.2, 1.8, 1.6], "range_without_RPBE": [2.2, 1.8, 1.6]}}, "from_the_gas": {"about": "Of an ideal gas that is trapped at every collision, and then either leaves or takes this step, on 15 sites a nm².", "collisions_per_site_and_s_at_10_Pa": [6800.0, 6200.0, 5700.0], "log10_chance_per_collision": {"rev-vdW-DF2": [0.0, 0.0, 0.0], "r²SCAN+rVV10": [0.0, 0.0, 0.0], "optB88-vdW": [0.0, 0.0, 0.0], "RPBE": [-0.5, -1.2, -1.6], "range": [0.5, 1.2, 1.6], "range_without_RPBE": [0.0, 0.0, 0.0]}}}, "in_rev-vdW-DF2": {"apart": {"Al(N(CH3)2)Cl2*": "Al to 2 Al and 1 Ni; N to 1 Al; Cl to 1 Al", "Al(N(CH3)2)Cl*": "Al to 2 Al and 2 Ni; N to 1 Al", "Cl*": "Cl to 1 Al and 2 Ni"}, "along_the_path": {"before": {"eV_against_the_top_on_the_structures_mesh": -0.38, "parting_Al1–Cl11_Å": 2.27, "bonded": "Al to 2 Al and 1 Ni; N to 1 Al; Cl to 1 Al"}, "top": {"eV_against_the_top_on_the_structures_mesh": 0.0, "parting_Al1–Cl11_Å": 3.25, "bonded": "Al to 2 Al and 2 Ni; N to 1 Al; Cl to 1 Al"}, "after": {"eV_against_the_top_on_the_structures_mesh": -0.03, "parting_Al1–Cl11_Å": 4.07, "bonded": "Al to 2 Al and 2 Ni; N to 1 Al; Cl to 1 Al"}}, "at_the_top": {"bonds_to_the_slab_Å": {"Al1–Ni(s)": [2.4, 2.56], "Al1–Al(s)": [2.74, 2.89], "N6–Al(s)": [2.06], "Cl11–Al(s)": [2.25]}, "own_bonds_Å": {"Al1–N6": 1.93, "C2–N6": 1.48, "N6–C7": 1.48, "Al1–Cl12": 2.13}, "bader_charge_e": -0.55, "bader_charges_e": {"Al1": 1.89, "C2": 0.29, "N6": -1.5, "C7": 0.29, "Cl11": -0.78, "Cl12": -0.81}, "work_function_eV": {"clean": 4.89, "with_it": 4.9}, "d_band_centre_of_the_bonded_atoms_when_clean_eV": -1.53, "largest_move_of_a_slab_atom_Å": 0.32, "wavenumbers_cm-1": "27i 40 57 63 81 84 114 163 182 194 231 247 267 272 348 447 496 543 880 1010 1071 1084 1133 1201 1382 1410 1415 1432 1434 1447 2904 2906 2970 2975 2983 2984", "structure_Å": "Al1 0.00 0.00 1.90; C2 -1.52 2.16 3.06; H3 -1.29 1.97 4.12; H4 -2.44 2.76 2.98; H5 -0.69 2.76 2.64; N6 -1.66 0.88 2.32; C7 -2.68 0.06 3.02; H8 -2.75 -0.94 2.56; H9 -2.40 -0.07 4.08; H10 -3.67 0.54 2.97; Cl11 -0.55 -3.18 2.31; Cl12 1.22 -0.21 3.63; Al(s) 1.60 -1.37 -0.07; Al(s) -1.94 1.08 0.29; Ni(s) -0.88 -1.21 -0.18; Ni(s) 0.68 0.98 -0.18; Al(s) -0.15 -3.69 0.15"}}, "notes": ["No barrier was sought between the gas and its adsorbed state."], "run_times": ["a search for a fragment's poses with the learned potential PET-MAD (76 atoms): 308 s on 16 vCPUs (AMD EPYC).", "a search for a step's saddles with the learned potential PET-MAD (76 atoms): 770 s on 16 vCPUs (Intel Xeon).", "rev-vdW-DF2 search for a saddle and its ends in our DFT code, with the learned potential PET-MAD choosing the steps (76 atoms): 646 s on 16 vCPUs (Intel Xeon).", "rev-vdW-DF2 relaxation of a slab in our DFT code (64 atoms): 23 s on 16 vCPUs (AMD EPYC).", "rev-vdW-DF2 single point on a slab in our DFT code, with a search for lower electronic states, 3 runs (64 to 76 atoms): 11 to 257 s each on 16 vCPUs (AMD EPYC).", "r²SCAN+rVV10 single point on a slab in our DFT code, with a search for lower electronic states, 2 runs (64 to 76 atoms): 71 to 105 s each on 16 vCPUs (AMD EPYC).", "optB88-vdW single point on a slab in our DFT code, with a search for lower electronic states, 2 runs (64 to 76 atoms): 18 to 52 s each on 16 vCPUs (AMD EPYC).", "RPBE single point on a slab in our DFT code, with a search for lower electronic states, 2 runs (64 to 76 atoms): 17 to 36 s each on 16 vCPUs (AMD EPYC, Intel Xeon).", "searches for saddles and their ends with a learned potential, and not DFT (76 atoms): 7 s on one shared H100.", "rev-vdW-DF2 force constants of an adsorbate by finite differences in our DFT code, 2 runs (76 atoms): 326 to 376 s each on 16 vCPUs (AMD EPYC, Intel Xeon)."]}